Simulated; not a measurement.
{"formula": "CuFeAlO4", "space_group": "P2_1", "property": "lattice thermal conductivity", "of": {"temperature_K": 600}, "method": {"name": "the phonons' Boltzmann equation with three-phonon, four-phonon and isotope scattering but none by spins, and wave-like tunnelling between branches, on forces from r²SCAN+U", "program": "The DFT code, phono3py 4.13 and FourPhonon 1.3, with our own scripts for the force constants", "known_error": "In our test of r²SCAN near 300 K on 7 crystals with such strongly damped phonons, it was typically a factor of 1.4 from the measured value, and mostly too low. None of those was a metal or a magnet, or held hydrogen."}, "notes": ["The crystal is taken as perfectly ordered, and any mixing of its elements on one kind of site, as in a solid solution, would usually lower the conductivity, and greatly if their masses differ widely.", "The conductivity is a mean over directions, for the perfect lattice as it is at 0 K, whether or not that survives to this temperature.", "The force constants were fitted to the forces in 70 randomly displaced supercells, with Born charges found by perturbation theory with PBEsol+U, on the crystal as relaxed in that, with a U of 7 eV on Cu and 3.5 eV on Fe.", "The forces are those of the antiferromagnetic state that was calculated, at 0 K. Heat that the spins carry is left out, and so is their scattering of phonons. That scattering would lower the lattice's part, above all where the spins are disordered. In our test at 300 K, MnF₂, MnO and MnTe, and NiO and Fe₂O₃ with a U, came out at 0.7 to 1.4 times their measured conductivities, but Cr₂O₃ at 3.4 times.", "The strongest bonds set the cubic forces' share, which says little of a loosely held atom.", "The carriers' medians are weighted by the heat that each mode carries, and that of the free path needn't be the product of the other two. These medians follow whichever modes still carry the heat, so more scattering can raise them.", "Branches are counted from the lowest at each wavevector.", "The phonons' mesh has 245 wavevectors, and a listed mode's share of the heat is that of all its equivalent wavevectors together. The modes nearest Γ also stand for the longer waves that the mesh misses, so their shares, and those of the lowest frequencies, depend on the mesh. The four-phonon rates are sampled at random, so the lifetime and share of a mode that is scattered mostly that way can be far off.", "Tunnelling between branches is in the conductivity, and is left out of the shares of the heat and of the medians.", "An element's sites are numbered in the order in which the structure lists them.", "The heat capacity and the diffusivity too are the vibrations' alone.", "Wavevectors q are in the reciprocal axes of the conventional cell.", "The remaining notes are on the crystal's structure and ground state.", "r²SCAN binds monovalent Cu in oxides too weakly against divalent Cu and the metal, by about 0.1 eV for each Cu atom in our test against measurement. So it makes Cu₂O unstable against CuO and Cu, though the real one is stable.", "r²SCAN+U can choose the wrong magnetic order, or give one to a crystal that really has none."], "caution": "Some of these results are doubtful; see the notes after them.", "structure": {"cell": {"a": 5.733, "b": 8.369, "c": 5.788, "beta": 91.06}, "sites": [["Cu", "2a", 0.0025, 0, 0.2526], ["Cu", "2a", 0.2484, 0.7437, 0.5017], ["Fe", "2a", 0.2467, 0.1199, 0.7528], ["Fe", "2a", 0.2586, 0.3771, 0.2437], ["Al", "2a", 0.2495, 0.7489, 0.0012], ["Al", "2a", 0.497, 0.4966, 0.7495], ["O", "2a", 0.0141, 0.762, 0.7784], ["O", "2a", 0.0346, 0.7332, 0.2433], ["O", "2a", 0.258, 0.4944, 0.5249], ["O", "2a", 0.2634, 0.5183, 0.9782], ["O", "2a", 0.2626, 0.9816, 0.0208], ["O", "2a", 0.2678, 0.0008, 0.4738], ["O", "2a", 0.4763, 0.7324, 0.7571], ["O", "2a", 0.4979, 0.7667, 0.2231]], "relaxed_in": "r²SCAN+U (U = 2.5 eV on Fe)", "starting_structure": "a calculated one from the Open Quantum Materials Database"}, "values": {"conductivity_W_per_m_K": 3.8, "conductivity_by_axis_W_per_m_K": {"a": 4.4, "b": 3.7, "c": 3.3}, "isotopically_pure_conductivity_W_per_m_K": 3.8, "conductivity_in_100_nm_grains_W_per_m_K": 2.9, "conductivity_by_axis_within_one_100_nm_grain_W_per_m_K": {"a": 3.3, "b": 2.8, "c": 2.7}, "frequency_below_which_heat_is_carried_in_100_nm_grains_cm-1": {"50%": 77, "90%": 188}, "percent_of_heat_by_the_lowest_three_branches_in_100_nm_grains": 75, "lattice_thermal_diffusivity_mm2_per_s": 0.99, "isochoric_heat_capacity_MJ_per_m3_K": 3.84, "heat_carriers": {"median_free_path_nm": 30, "median_speed_km_per_s": 4.1, "median_lifetime_ps": 5.4, "percent_of_heat_capacity_that_carries_half_the_heat": 0.27}, "frequency_below_which_heat_is_carried_cm-1": {"50%": 67, "90%": 138}, "percent_of_heat_by_frequency_cm-1": {"0 to 50": 34, "50 to 75": 27, "75 to 100": 17, "100 to 125": 9, "125 to 150": 4, "150 to 175": 1, "175 to 200": 1, "200 to 225": 1, "225 to 250": 1, "over 250": 4}, "percent_of_heat_by_branch": {"1": 19, "2": 40, "3": 23, "4": 5, "5": 2, "6": 1, "7 to 84": 10}, "modes_that_carry_the_most_heat": [{"branch": 2, "at": "q = (1/7, 0, 0)", "equivalent_wavevectors": 2, "frequency_cm-1": 37, "speed_km_per_s": 4.4, "lifetime_ps": 47, "percent_of_heat": 7.4}, {"branch": 2, "at": "q = (0, 1/5, 0)", "equivalent_wavevectors": 2, "frequency_cm-1": 35, "speed_km_per_s": 4.3, "lifetime_ps": 35, "percent_of_heat": 5.2}, {"branch": 3, "at": "q = (1/7, 0, 0)", "equivalent_wavevectors": 2, "frequency_cm-1": 68, "speed_km_per_s": 8.0, "lifetime_ps": 9.8, "percent_of_heat": 5.1}, {"branch": 2, "at": "q = (0, 0, 1/7)", "equivalent_wavevectors": 2, "frequency_cm-1": 36, "speed_km_per_s": 4.3, "lifetime_ps": 29, "percent_of_heat": 4.3}, {"branch": 1, "at": "q = (0, 1/5, 0)", "equivalent_wavevectors": 2, "frequency_cm-1": 34, "speed_km_per_s": 4.2, "lifetime_ps": 28, "percent_of_heat": 3.9}, {"branch": 2, "at": "q = (0, 1/5, 1/7)", "equivalent_wavevectors": 4, "frequency_cm-1": 44, "speed_km_per_s": 3.9, "lifetime_ps": 16, "percent_of_heat": 3.4}, {"branch": 3, "at": "q = (1/7, 1/5, 0)", "equivalent_wavevectors": 4, "frequency_cm-1": 90, "speed_km_per_s": 7.4, "lifetime_ps": 4.1, "percent_of_heat": 3.1}, {"branch": 2, "at": "q = (1/7, 1/5, 0)", "equivalent_wavevectors": 4, "frequency_cm-1": 44, "speed_km_per_s": 3.9, "lifetime_ps": 14, "percent_of_heat": 2.9}], "heat_capacity_weighted_anharmonic_linewidth_percent_of_frequency": 4.9, "cubic_forces_at_classical_thermal_displacements_percent_of_harmonic": 22, "four_phonon_percent_of_heat_carrying_phonons_scattering": 16, "tunnelling_percent_of_conductivity": 26}, "ground_state": {"method": "r²SCAN+U", "program": "dft", "energy_above_hull_meV_per_atom": 53, "magnetic_order": "antiferromagnetic"}, "notes_on_the_results": {"notes": ["The conductivity would be 16% higher without four-phonon scattering, and unchanged in the relaxation-time approximation.", "Our own correction for the longest sound waves, which phono3py's mesh samples poorly, gives 16% of the conductivity.", "The grains' walls are taken to scatter every phonon. The conductivity in grains includes 0.98 W/(m K) of tunnelling, which was calculated again with the walls' scattering added to the modes' widths. The values by axis within one grain include tunnelling.", "Tunnelling isn't calculated again for the mean values without four-phonon scattering and with one isotope of each element, but is held at 0.98 W/(m K).", "By the fitted force constants, the lowest optical mode at Γ is 126 cm⁻¹, with 40% of its kinetic energy on Cu (29% on Cu1 and 11% on Cu2), 35% on Fe (18% on Fe2 and 16% on Fe1) and 22% on O; and the lowest mode of the waves that double the cell, at q = (0, 1/2, 1/2), is 52 cm⁻¹, with 47% of its kinetic energy on O (11% on O6), 25% on Cu (17% on Cu1), 18% on Fe (11% on Fe1) and 11% on Al. A mode can be low because its atoms are heavy, so these shares needn't show which atom is held most loosely. But a separate calculation by frozen waves gave 39 cm⁻¹ for the lowest mode of the waves that double the cell. So at least one of the two calculations is off there, and the conductivity may be too.", "At 600 K its phonons are strongly damped. Heat then also shifts their frequencies, which is left out, and can change the value by a third or more.", "A separate calculation of its harmonic spectrum, by frozen waves, found no imaginary mode at its own wavevectors.", "The remaining notes are on the crystal's structure and ground state.", "The crystal's relaxation began in space group P4_122 with 28 atoms in the primitive cell, and didn't keep that symmetry.", "The crystal has moments on Cu, which has no U, and in our tests on such compounds the gap in r²SCAN+U was typically a third of HSE06's."]}, "run_times": {"this_property": ["Drawing of randomly displaced supercells: 13 s on 4 vCPUs (AMD EPYC).", "r²SCAN+U single point, 74 runs (spin-polarised): from 85 s (224 atoms, 3 k-points) to 15 min (280 atoms, 6 k-points) on 16 vCPUs, summing to 6.8 h.", "PBEsol+U single point, 3 runs (56 atoms, spin-polarised): from 26 s (16 k-points) to 78 s (72 k-points) on 16 vCPUs (Intel Xeon), summing to 2.3 min.", "PBEsol+U search for the lowest filling of the orbitals (56 atoms, 4 k-points, spin-polarised, light settings): 69 s on 16 vCPUs (Intel Xeon).", "PBEsol+U relaxation (56 atoms, 16 k-points, spin-polarised, 9 steps): 77 s on 16 vCPUs (Intel Xeon).", "PBEsol+U single point with band energies, 2 runs (56 atoms, 72 k-points, spin-polarised): 1.9 min (bands at 31 k-points) and 3.8 min (bands at 54 k-points) on 16 vCPUs (Intel Xeon).", "PBEsol+U DFPT permittivity and Born charges with their ground state (56 atoms, 36 k-points, further k-points of its own for the field's response, spin-polarised): 7.8 min on 16 vCPUs (Intel Xeon).", "phono3py and FourPhonon, phonon Boltzmann transport with three-phonon scattering and randomly sampled four-phonon processes, after a fit of force constants to given forces (28 atoms, 245 three-phonon q-points): 21 min on 32 vCPUs (AMD EPYC).", "Together these used 124 vCPU-hours."]}}